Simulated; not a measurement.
{"molecule": "ZnEt(NHtBu)", "what": "The cross section and rate for the ionisation of (tert-butylamido)(ethyl)zinc by electrons, with its polarisability, in the gas", "formula": "C6H15NZn", "ligands": {"Et": "ethyl", "NHtBu": "tert-butylamido"}, "about": "Each species is calculated as one molecule in vacuum, in its lowest form found. Molecules are chosen to fill series, and some have never been made.", "series": ["The ions of Zn(NHtBu)X, in the gas", "The ions of ZnEtX, in the gas", "The ions of ZnEt₂₋ₙ(NHtBu)ₙ, in the gas"], "method": {"structure": "The lowest form found of the neutral, a singlet, from starts that the learned potential OrbMol-v2 proposed. It was relaxed in ωB97X-D3(BJ), in PySCF.", "cross_section": "The binary-encounter-Bethe (BEB) model of Kim and Rudd (Phys. Rev. A 50, 3954), a formula with no fitted constant, on the binding and kinetic energies of Hartree–Fock orbitals from PySCF 2.15.1. Those are in def2-TZVP. The level with the largest share (99%) of the orbital that ωB97X-D3(BJ)'s ion lacks is moved to ωB97M-V's vertical ionisation energy, as is any that lies above that, and the others keep Hartree–Fock's energies, which are often too deep. The rates depend strongly on those levels, so they're rougher than the peak. It's the total over all the ions that a collision gives, but leaves out excitation followed by autoionisation. Orbitals of like energies are listed together. Atoms beyond Ne have that basis uncontracted, and SBKJC core potentials, after Huo and Kim (Chem. Phys. Lett. 319, 576). Ionisation from those cores is left out.", "on_G₀W₀'s_levels": "The same sum, on ωB97X-D3(BJ)'s orbitals in that basis, with their binding energies from PySCF's G₀W₀ (density-fitted, by analytic continuation), and with no level moved. Each estimates a band of the photoelectron spectrum, without spin–orbit coupling, though beyond about 20 eV a real band often breaks up into satellites. Levels that DFT puts deeper than 40 eV only keep DFT's energies, and are marked so. A level's make-up is Löwdin's, in the free atoms' orbitals.", "dipole_and_polarisability": "ωB97M-V without its VV10 term, in PySCF, with all electrons in x2c-TZVPPall and diffuse functions. The polarisability is the electronic part alone, from the dipole in small static fields."}, "checks_against_measurements": ["On 13 measured peak cross sections of main-group molecules (etchants, CO2 and halides of Si, Ga, Ge and Sn), BEB on Hartree–Fock's levels is off by a mean of 1.54 Å² (20.6%), and it misses the limits that were set beforehand (20% in values, 50% in their differences, and 85% of those with the right sign). Its mean signed error is -9.8%, and its largest is 3.71 Å². Its differences between related molecules are 38% off, and 10 of the 11 that are clearly not zero have the right sign. On those 13, BEB on G₀W₀'s levels is off by 22.7%, and misses the limits too. On 7 more (alcohols, oxides of nitrogen and C2H2), which are too few to judge, the two are off by 12.5% and 20.6%, or 16.1% and 19.5% with a rough value for SiMe4.", "The rates, and the cross sections away from the peak, aren't checked.", "On 240 measured photoelectron bands up to 20 eV, of 50 small closed-shell molecules with no metal (matched in order), G₀W₀ is off by a mean of 0.24 eV (1.6%) and at most 1.0 eV, which passes the limit of 3% that was set beforehand. On 58 measured first bands of closed shells, many with heavy atoms, G₀W₀ is off by a mean of 0.15 eV (1.3%) and at most 0.5 eV, which passes the limit of 3% that was set beforehand. Radicals' aren't checked.", "On 16 measured polarisabilities (of hydrides, halides, three metallocenes and OsO4), ωB97M-V is off by a mean of 0.31 Å³ (3.6%), which passes the limit of 6% that was set beforehand, as do its trends. It had no case like this one, so this counts as unchecked."], "vertical_ionisation_energy_eV": {"ωB97M-V": 7.81, "PBE0-D3(BJ)": 7.63, "r²SCAN-D4": 7.58, "B2GP-PLYP-D3(BJ)": 7.8}, "Hartree–Fock_orbitals_[binding_eV,kinetic_eV,electrons]": [[9.0, 45.8, 2, "moved to the ionisation energy"], [10.0, 32.8, 2], [12.0, 41.4, 2], [12.7, 33.8, 2], [12.9, 28.6, 2], [12.9, 39.7, 2], [13.4, 34.0, 2], [13.8, 28.3, 2], [13.8, 37.3, 2], [14.5, 27.2, 2], [14.9, 29.5, 2], [15.2, 29.3, 2], [15.8, 26.9, 2], [16.2, 33.8, 2], [16.3, 26.6, 2], [17.0, 34.3, 2], [19.8, 76.0, 2], [20.6, 208.8, 2], [21.1, 292.0, 8], [22.4, 73.0, 2], [25.1, 34.8, 4], [27.0, 35.7, 2], [27.3, 45.1, 2], [31.4, 43.0, 2], [105.6, 151.2, 6], [157.9, 79.2, 2], [305.1, 435.9, 12], [421.7, 601.9, 2]], "BEB_cross_section_Å²": {"8 eV": 0.0332, "10 eV": 0.417, "12 eV": 1.04, "15 eV": 2.8, "20 eV": 7.34, "30 eV": 14.1, "50 eV": 19.9, "70 eV": 21.3, "100 eV": 21.0, "200 eV": 17.0, "500 eV": 10.3, "1000 eV": 6.36}, "its_peak": {"eV": 77, "Å²": 21.4}, "BEB_rate_coefficient_for_Maxwellian_electrons_m³_per_s": {"kT = 2 eV": {"value": 6.5e-16, "with_the_methods'_highest_and_lowest_ionisation_energies": [6.5e-16, 7.2e-16]}, "kT = 3 eV": {"value": 4.5e-15, "with_the_methods'_highest_and_lowest_ionisation_energies": [4.5e-15, 4.7e-15]}, "kT = 5 eV": {"value": 2.7e-14, "with_the_methods'_highest_and_lowest_ionisation_energies": [2.7e-14, 2.8e-14]}, "kT = 10 eV": {"value": 1.4e-13, "with_the_methods'_highest_and_lowest_ionisation_energies": [1.4e-13, 1.4e-13]}}, "on_G₀W₀'s_levels": {"G₀W₀_levels_[binding_eV,kinetic_eV,electrons,make-up]": [[8.0, 49.8, 2, "82% N 2p"], [9.6, 34.9, 2, "63% C 2p"], [11.2, 45.0, 2, "51% C 2p"], [11.9, 35.3, 2, "66% C 2p, 28% H 1s"], [12.0, 46.7, 2, "44% C 2p, 24% N 2p"], [12.3, 30.9, 2, "52% C 2p, 45% H 1s"], [12.6, 43.0, 2, "69% C 2p, 20% H 1s"], [12.9, 40.0, 2, "47% C 2p, 30% H 1s"], [13.0, 29.2, 2, "57% C 2p, 42% H 1s"], [13.7, 28.4, 2, "59% C 2p, 35% H 1s"], [14.0, 36.4, 2, "54% C 2p, 31% H 1s"], [14.3, 46.3, 2, "59% C 2p, 27% H 1s"], [14.8, 44.3, 2, "60% C 2p, 30% H 1s"], [14.9, 51.0, 2, "59% C 2p, 23% H 1s"], [15.2, 30.3, 2, "65% C 2p, 27% H 1s"], [15.6, 92.2, 2, "43% C 2p, 22% Zn 3d"], [16.5, 227.1, 2, "73% Zn 3d"], [16.5, 286.4, 4, "94% Zn 3d"], [16.5, 302.5, 2, "99% Zn 3d"], [16.6, 198.5, 2, "63% Zn 3d"], [18.1, 51.6, 2, "25% H 1s, 24% C 2p"], [19.9, 41.9, 2, "38% C 2s, 35% H 1s"], [22.2, 35.5, 4, "48% C 2s, 32% H 1s"], [23.6, 40.5, 4, "45% C 2s, 26% H 1s"], [26.8, 43.1, 2, "39% C 2s, 30% N 2s"], [90.0, 150.6, 6, "100% Zn 3p", "DFT's"], [137.3, 78.8, 2, "99% Zn 3s", "DFT's"], [279.3, 435.5, 12, "99% C 1s", "DFT's"], [390.8, 601.4, 2, "100% N 1s", "DFT's"]], "BEB_cross_section_Å²": {"10 eV": 0.381, "12 eV": 1.05, "15 eV": 3.38, "20 eV": 8.37, "30 eV": 15.6, "50 eV": 21.8, "70 eV": 23.2, "100 eV": 22.9, "200 eV": 18.7, "500 eV": 11.4, "1000 eV": 7.05}, "its_peak": {"eV": 78, "Å²": 23.3}, "BEB_rate_coefficient_for_Maxwellian_electrons_m³_per_s": {"kT = 2 eV": 6.8e-16, "kT = 3 eV": 5e-15, "kT = 5 eV": 3.1e-14, "kT = 10 eV": 1.6e-13}, "agreement": "Its first level, at 8.04 eV, is 3% above ωB97M-V's vertical ionisation energy. Its peak is 9% above that on Hartree–Fock's levels, and its rate at kT = 3 eV is 11% above theirs."}, "in_ωB97M-V": {"dipole_moment_D": 0.14, "mean_polarisability_Å³": 16.5}, "atoms_in_ωB97X-D3(BJ)_Å": "Zn 0.000 0.000 0.000; C 0.494 1.185 -2.618; C 0.340 1.542 -1.130; H 1.332 0.489 -2.790; H -0.411 0.700 -3.021; H 0.684 2.077 -3.241; H -0.482 2.268 -1.002; H 1.249 2.055 -0.772; C -1.940 -3.322 0.872; C -0.543 -2.813 0.476; C -0.446 -2.735 -1.052; C 0.525 -3.786 1.004; N -0.319 -1.473 1.012; H -2.131 -4.337 0.485; H -2.716 -2.644 0.484; H -2.037 -3.355 1.970; H -0.606 -3.719 -1.520; H -1.210 -2.047 -1.456; H 0.552 -2.377 -1.361; H 1.530 -3.444 0.712; H 0.373 -4.808 0.619; H 0.490 -3.831 2.106; H -0.367 -1.454 2.021", "run_times": ["ωB97X-D3(BJ) relaxations of a neutral species, with its vibrations, and its single points in four functionals and with spin–orbit coupling, and its ions at that structure, its Hartree–Fock orbitals and its dipole in small fields, in PySCF (23 atoms): 1,493 s on 8 vCPUs (Intel Xeon).", "ωB97X-D3(BJ) single points of a neutral and its cation, with the neutral's Hartree–Fock orbitals and G0W0 levels, in PySCF (23 atoms): 242 s on 8 vCPUs (AMD EPYC)."]}